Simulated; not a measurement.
{"formula": "NiCu", "space_group": "P4/mmm", "property": "Bader charges", "method": {"name": "r²SCAN, with Bader's analysis of the density", "program": "our DFT code", "known_error": "In our tests on over 100 crystals, our DFT code's and VASP's mean charges of an element differed by 0.01 e in the median, and by about 0.3 e at most, in perchlorates, where our DFT code's match a calculation with all the electrons."}, "notes": ["A Bader charge is not an oxidation state: in a salt it's usually smaller, and in an alloy it also counts how the atoms share the space.", "Our own script averages the atoms' charges, and gives any maximum of the density on a bond between two like atoms of a non-metal or metalloid to those atoms.", "Electrons between the atoms, as in an electride, count as an atom's unless the density has a maximum there."], "caution": "The crystal's structure or ground state is in some doubt; see the notes after the results.", "structure": {"cell": {"a": 2.484, "c": 3.533}, "sites": [["Ni", "1a", 0, 0, 0], ["Cu", "1d", 0.5, 0.5, 0.5]], "relaxed_in": "r²SCAN", "starting_structure": "a calculated one from the Alexandria database"}, "values": {"mean_charges_e": {"Ni": -0.04, "Cu": 0.04}, "mean_basin_volumes_Å3": {"Ni": 11.0, "Cu": 10.8}}, "ground_state": {"method": "r²SCAN", "program": "our DFT code", "energy_above_hull_meV_per_atom": 80, "magnetic_order": "ferromagnetic"}, "notes_on_the_results": {"notes": ["The remaining notes are on the crystal's structure and ground state.", "The crystal's relaxation began in space group Pm-3m with 2 atoms in the primitive cell, and didn't keep that symmetry.", "Another structure of this formula, one from the Materials Project in space group R-3m, lies 41 meV per atom below the crystal.", "DFT often gives a metal weak moments that the real one lacks, so this one's may not be real."]}, "run_times": {"this_property": ["Our DFT code, r²SCAN single point with Bader charges (4 atoms, 5,488 k-points, spin-polarised): 80 s on 4 vCPUs (AMD EPYC)."]}}